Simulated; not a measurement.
{"formula": "K3U3VSe8", "space_group": "R-3m", "property": "Bader charges", "method": {"name": "r²SCAN+rVV10, with Bader's analysis of the density", "program": "our DFT code", "known_error": "In our tests on over 100 crystals, our DFT code's and VASP's mean charges of an element differed by 0.01 e in the median, and by about 0.3 e at most, in perchlorates, where our DFT code's match a calculation with all the electrons."}, "notes": ["A Bader charge is not an oxidation state: in a salt it's usually smaller, and in an alloy it also counts how the atoms share the space.", "Our own script averages the atoms' charges, and gives any maximum of the density on a bond between two like atoms of a non-metal or metalloid to those atoms.", "Electrons between the atoms, as in an electride, count as an atom's unless the density has a maximum there.", "The values leave out spin–orbit coupling.", "The remaining notes are on the crystal's structure and ground state.", "A partly filled 5f shell has several states in r²SCAN, and a calculation can end in one that is up to 0.1 eV per atom above the lowest, with another gap and another ranking of the magnetic orders.", "The ground state's moments on uranium are the spins alone, without the orbital moments that spin–orbit coupling brings. The real moments on uranium, and their order, may be quite different, or they may vanish.", "r²SCAN puts the filled 5f levels of uranium too high and the empty ones too low, which can close a gap, and then makes its magnetic order unreliable.", "Without a U, r²SCAN+rVV10 can turn an insulating sulfide or selenide with moments into a metal, as r²SCAN did GaV₄S₈ in our tests, though most such metals had no gap in HSE06 either.", "r²SCAN+rVV10 can give a metal moments that are too large, or that the real one lacks, and can choose the wrong order."], "caution": "The crystal's structure or ground state is in some doubt; see the notes after the results.", "values": {"mean_charges_e": {"K": 0.81, "U": 1.91, "V": 1.29, "Se": -1.18}, "mean_basin_volumes_Å3": {"K": 21.9, "U": 21.4, "V": 12.9, "Se": 37.1}}, "structure": {"cell": {"a": 8.217, "c": 23.078}, "sites": [["K", "9d", 0.5, 0, 0.5], ["U", "9e", 0.5, 0, 0], ["V", "3a", 0, 0, 0], ["Se", "6c", 0, 0, 0.2626], ["Se", "18h", 0.1596, 0.8404, 0.0659]], "relaxed_in": "r²SCAN+rVV10", "starting_structure": "a calculated one from the Alexandria database"}, "ground_state": {"method": "r²SCAN+rVV10", "program": "our DFT code", "energy_above_hull_meV_per_atom": 24, "magnetic_order": "ferromagnetic", "kind_of_order_is_decided_in_this_method": false}, "notes_on_the_results": {"notes": ["The basins leave out 2% of the cell, where the density is under 0.001 electrons per bohr³.", "The remaining notes are on the crystal's structure and ground state.", "The magnetic order is undecided, since the lowest states are too close to rank with confidence."]}, "run_times": {"this_property": ["Our DFT code, r²SCAN+rVV10 single point with Bader charges (15 atoms, 6×6×6 k-mesh, spin-polarised): 2.6 min on 16 vCPUs (Intel Xeon)."]}}